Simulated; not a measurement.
{"material": "amorphous Lu₁O₁.₂₉N₀.₁₄ on GaN", "family": "amorphous insulators on GaN and silicon carbide", "design": {"channel": "GaN", "host": "Lu", "guest": null, "share": 0.3, "nitrogen": 0.1}, "what": "one periodic stack of partly crystallised Lu₁O₁.₂₉N₀.₁₄ and GaN(0001), with two interfaces", "formula": "Ga120Lu43H18N127O63", "method": "Quenched from the melt with the learned potential PET-MAD, and partly relaxed in r²SCAN with the channel's inner planes held. The barriers use this stack's line-up, HSE06 edges for the channel, and dielectric-dependent PBE0 edges for the vibrating glass. The channel is two mirrored halves, whose backs are capped with hydrogen and face each other across a gap.", "check_against_measurements": {"summary": "Barriers for holes were compared with 18 photoemission values from three groups, mostly of simple oxides on GaN. A change of insulator within one group's values was 0.63 eV off, against 1.03 eV for predicting no change, but among the metal oxides alone it was hardly better than predicting no change. Barriers for electrons failed the same check (1.6 eV off, no better than no change), and oxynitrides, the interface's own dipole and the other properties are unchecked.", "properties": {"barrier for holes": {"bar": "missed, with an error in a change of 0.63 eV, where 0.5 was allowed and predicting no change gives 1.03", "least_change_taken_as_resolved": "0.65 eV"}}, "failed": {"barrier for electrons": "an error in a change of 1.63 eV, against a bar of 0.50 and 1.60 for predicting no change"}}, "known_limit": "Against 12 measured cases on GaN and SiC, ten of this method's conduction edges were within about 0.8 eV, as often high as low. MgO's was about 3 eV too low, and that of an oxide of Al and Ti 1.5 eV too high. So a change in the barrier for electrons between insulators was no better than predicting none.", "caveats": ["By our own rule, a cell is partly crystallised if its cations' strongest Bragg peak is over half a perfect crystal's. Glassy ones have 0.15 to 0.4 of it, and some lie between.", "The hybrid's gaps of these glasses can miss those of real films by about 2 eV either way. Silica's is 9.9 eV against a measured 8.9 (Afanas'ev and Stesmans, 2000), and MgO's barriers on GaN are 2.3 eV for holes and 0.1 for electrons, against a measured 1.2 and 2.8 (Supardan and colleagues, 2019)."], "quench_ps": 13.8, "partly_crystallised": true, "strongest_bragg_peak_of_the_cations": 0.623, "barriers_ev": {"electrons": 1.317, "holes": -0.296}, "r2scan_gap_at_one_k_point_ev": 1.459, "largest_force_left_ev_angstrom": 0.048, "structure_from_learned_potential": {"lattice_angstrom": [[9.567, 5.524, 0.0], [-9.567, 5.524, 0.0], [0.0, 0.0, 45.688]], "sites_fractional": [["Ga", 0.0075, 0.5089, 0.6118], ["Ga", 0.156, 0.8328, 0.6148], ["Ga", 0.0108, 0.0192, 0.6175], ["Ga", 0.1668, 0.3484, 0.6152], ["Ga", 0.3451, 0.6972, 0.6109], ["Ga", 0.3397, 0.1727, 0.6155], ["Ga", 0.4965, 0.501, 0.6197], ["Ga", 0.6685, 0.8345, 0.6105], ["Ga", 0.4813, 0.983, 0.6138], ["Ga", 0.6674, 0.3385, 0.607], ["Ga", 0.8294, 0.6803, 0.6162], ["Ga", 0.8203, 0.1581, 0.6139], ["N", 0.1679, 0.6761, 0.598], ["N", 0.3246, 0.9999, 0.6], ["N", 0.1759, 0.1837, 0.6013], ["N", 0.3357, 0.5156, 0.6023], ["N", 0.5116, 0.8447, 0.5952], ["N", 0.5014, 0.341, 0.5997], ["N", 0.6604, 0.6614, 0.6001], ["N", 0.8393, 0.0046, 0.6002], ["N", 0.6542, 0.1624, 0.6009], ["N", 0.8364, 0.51, 0.6016], ["N", 0.9955, 0.8434, 0.601], ["N", 0.9917, 0.3315, 0.601], ["Ga", 0.1675, 0.6688, 0.5561], ["Ga", 0.3318, 0.9998, 0.5575], ["Ga", 0.1676, 0.1684, 0.5582], ["Ga", 0.3346, 0.5021, 0.5584], ["Ga", 0.5014, 0.8344, 0.5545], ["Ga", 0.4977, 0.3344, 0.5569], ["Ga", 0.6653, 0.6644, 0.5576], ["Ga", 0.8353, 0.0004, 0.5574], ["Ga", 0.6647, 0.164, 0.5568], ["Ga", 0.8353, 0.5036, 0.5569], ["Ga", 0.9994, 0.8353, 0.5581], ["Ga", 0.9994, 0.3323, 0.5575], ["N", 0.0, 0.5, 0.5433], ["N", 0.1667, 0.8333, 0.5433], ["N", 0.0, 0.0, 0.5433], ["N", 0.1667, 0.3333, 0.5433], ["N", 0.3333, 0.6667, 0.5433], ["N", 0.3333, 0.1667, 0.5433], ["N", 0.5, 0.5, 0.5433], ["N", 0.6667, 0.8333, 0.5433], ["N", 0.5, 0.0, 0.5433], ["N", 0.6667, 0.3333, 0.5433], ["N", 0.8333, 0.6667, 0.5433], ["N", 0.8333, 0.1667, 0.5433], ["Ga", 0.0, 0.5, 0.5004], ["Ga", 0.1667, 0.8333, 0.5004], ["Ga", 0.0, 0.0, 0.5004], ["Ga", 0.1667, 0.3333, 0.5004], ["Ga", 0.3333, 0.6667, 0.5004], ["Ga", 0.3333, 0.1667, 0.5004], ["Ga", 0.5, 0.5, 0.5004], ["Ga", 0.6667, 0.8333, 0.5004], ["Ga", 0.5, 0.0, 0.5004], ["Ga", 0.6667, 0.3333, 0.5004], ["Ga", 0.8333, 0.6667, 0.5004], ["Ga", 0.8333, 0.1667, 0.5004], ["N", 0.1667, 0.6667, 0.4864], ["N", 0.3333, 1.0, 0.4864], ["N", 0.1667, 0.1667, 0.4864], ["N", 0.3333, 0.5, 0.4864], ["N", 0.5, 0.8333, 0.4864], ["N", 0.5, 0.3333, 0.4864], ["N", 0.6667, 0.6667, 0.4864], ["N", 0.8333, 1.0, 0.4864], ["N", 0.6667, 0.1667, 0.4864], ["N", 0.8333, 0.5, 0.4864], ["N", 0.0, 0.8333, 0.4864], ["N", 1.0, 0.3333, 0.4864], ["Ga", 0.1667, 0.6667, 0.4436], ["Ga", 0.3333, 1.0, 0.4436], ["Ga", 0.1667, 0.1667, 0.4436], ["Ga", 0.3333, 0.5, 0.4436], ["Ga", 0.5, 0.8333, 0.4436], ["Ga", 0.5, 0.3333, 0.4436], ["Ga", 0.6667, 0.6667, 0.4436], ["Ga", 0.8333, 1.0, 0.4436], ["Ga", 0.6667, 0.1667, 0.4436], ["Ga", 0.8333, 0.5, 0.4436], ["Ga", 0.0, 0.8333, 0.4436], ["Ga", 1.0, 0.3333, 0.4436], ["N", 0.0, 0.5, 0.4296], ["N", 0.1667, 0.8333, 0.4296], ["N", 0.0, 0.0, 0.4296], ["N", 0.1667, 0.3333, 0.4296], ["N", 0.3333, 0.6667, 0.4296], ["N", 0.3333, 0.1667, 0.4296], ["N", 0.5, 0.5, 0.4296], ["N", 0.6667, 0.8333, 0.4296], ["N", 0.5, 0.0, 0.4296], ["N", 0.6667, 0.3333, 0.4296], ["N", 0.8333, 0.6667, 0.4296], ["N", 0.8333, 0.1667, 0.4296], ["Ga", 0.0, 0.5, 0.3867], ["Ga", 0.1667, 0.8333, 0.3867], ["Ga", 0.0, 0.0, 0.3867], ["Ga", 0.1667, 0.3333, 0.3867], ["Ga", 0.3333, 0.6667, 0.3867], ["Ga", 0.3333, 0.1667, 0.3867], ["Ga", 0.5, 0.5, 0.3867], ["Ga", 0.6667, 0.8333, 0.3867], ["Ga", 0.5, 0.0, 0.3867], ["Ga", 0.6667, 0.3333, 0.3867], ["Ga", 0.8333, 0.6667, 0.3867], ["Ga", 0.8333, 0.1667, 0.3867], ["N", 0.1667, 0.6667, 0.3727], ["N", 0.3333, 1.0, 0.3727], ["N", 0.1667, 0.1667, 0.3727], ["N", 0.3333, 0.5, 0.3727], ["N", 0.5, 0.8333, 0.3727], ["N", 0.5, 0.3333, 0.3727], ["N", 0.6667, 0.6667, 0.3727], ["N", 0.8333, 1.0, 0.3727], ["N", 0.6667, 0.1667, 0.3727], ["N", 0.8333, 0.5, 0.3727], ["N", 0.0, 0.8333, 0.3727], ["N", 1.0, 0.3333, 0.3727], ["H", 0.3333, 1.0, 0.3504], ["H", 0.1667, 0.1667, 0.3504], ["H", 0.3333, 0.5, 0.3504], ["H", 0.5, 0.8333, 0.3504], ["H", 0.6667, 0.6667, 0.3504], ["H", 0.6667, 0.1667, 0.3504], ["H", 0.8333, 0.5, 0.3504], ["H", 0.0, 0.8333, 0.3504], ["H", 1.0, 0.3333, 0.3504], ["Ga", 0.0007, 0.4969, 0.0026], ["Ga", 0.1707, 0.8345, 0.9968], ["Ga", 0.0054, 0.0018, 0.998], ["Ga", 0.1651, 0.334, 0.0004], ["Ga", 0.3329, 0.669, 0.0071], ["Ga", 0.3324, 0.1676, 0.9981], ["Ga", 0.5027, 0.5041, 0.9988], ["Ga", 0.6715, 0.8356, 0.9989], ["Ga", 0.4987, 0.0056, 0.0006], ["Ga", 0.6686, 0.3321, 0.0095], ["Ga", 0.8377, 0.6686, 0.9997], ["Ga", 0.8369, 0.165, 0.0019], ["N", 0.166, 0.6667, 0.0153], ["N", 0.3316, 0.0028, 0.0142], ["N", 0.1699, 0.1704, 0.0138], ["N", 0.3369, 0.5023, 0.0139], ["N", 0.5024, 0.8372, 0.013], ["N", 0.5009, 0.3357, 0.0133], ["N", 0.6686, 0.6671, 0.0133], ["N", 0.8357, 0.9977, 0.0144], ["N", 0.6696, 0.1658, 0.016], ["N", 0.8348, 0.501, 0.0157], ["N", 0.0036, 0.8334, 0.0132], ["N", 0.001, 0.332, 0.0158], ["Ga", 0.1656, 0.6679, 0.0579], ["Ga", 0.3319, 0.0001, 0.0564], ["Ga", 0.1664, 0.1661, 0.0563], ["Ga", 0.3335, 0.4986, 0.0575], ["Ga", 0.5024, 0.8355, 0.0572], ["Ga", 0.4972, 0.333, 0.0574], ["Ga", 0.6674, 0.667, 0.0563], ["Ga", 0.8346, 0.9992, 0.0567], ["Ga", 0.6673, 0.1646, 0.0586], ["Ga", 0.8353, 0.5025, 0.0584], ["Ga", 0.0013, 0.8343, 0.0559], ["Ga", 0.0003, 0.3328, 0.0577], ["N", 0.0, 0.5, 0.0709], ["N", 0.1667, 0.8333, 0.0709], ["N", 0.0, 0.0, 0.0709], ["N", 0.1667, 0.3333, 0.0709], ["N", 0.3333, 0.6667, 0.0709], ["N", 0.3333, 0.1667, 0.0709], ["N", 0.5, 0.5, 0.0709], ["N", 0.6667, 0.8333, 0.0709], ["N", 0.5, 0.0, 0.0709], ["N", 0.6667, 0.3333, 0.0709], ["N", 0.8333, 0.6667, 0.0709], ["N", 0.8333, 0.1667, 0.0709], ["Ga", 0.0, 0.5, 0.1137], ["Ga", 0.1667, 0.8333, 0.1137], ["Ga", 0.0, 0.0, 0.1137], ["Ga", 0.1667, 0.3333, 0.1137], ["Ga", 0.3333, 0.6667, 0.1137], ["Ga", 0.3333, 0.1667, 0.1137], ["Ga", 0.5, 0.5, 0.1137], ["Ga", 0.6667, 0.8333, 0.1137], ["Ga", 0.5, 0.0, 0.1137], ["Ga", 0.6667, 0.3333, 0.1137], ["Ga", 0.8333, 0.6667, 0.1137], ["Ga", 0.8333, 0.1667, 0.1137], ["N", 0.1667, 0.6667, 0.1277], ["N", 0.3333, 1.0, 0.1277], ["N", 0.1667, 0.1667, 0.1277], ["N", 0.3333, 0.5, 0.1277], ["N", 0.5, 0.8333, 0.1277], ["N", 0.5, 0.3333, 0.1277], ["N", 0.6667, 0.6667, 0.1277], ["N", 0.8333, 1.0, 0.1277], ["N", 0.6667, 0.1667, 0.1277], ["N", 0.8333, 0.5, 0.1277], ["N", 0.0, 0.8333, 0.1277], ["N", 1.0, 0.3333, 0.1277], ["Ga", 0.1667, 0.6667, 0.1705], ["Ga", 0.3333, 1.0, 0.1705], ["Ga", 0.1667, 0.1667, 0.1705], ["Ga", 0.3333, 0.5, 0.1705], ["Ga", 0.5, 0.8333, 0.1705], ["Ga", 0.5, 0.3333, 0.1705], ["Ga", 0.6667, 0.6667, 0.1705], ["Ga", 0.8333, 1.0, 0.1705], ["Ga", 0.6667, 0.1667, 0.1705], ["Ga", 0.8333, 0.5, 0.1705], ["Ga", 0.0, 0.8333, 0.1705], ["Ga", 1.0, 0.3333, 0.1705], ["N", 0.0, 0.5, 0.1845], ["N", 0.1667, 0.8333, 0.1845], ["N", 0.0, 0.0, 0.1845], ["N", 0.1667, 0.3333, 0.1845], ["N", 0.3333, 0.6667, 0.1845], ["N", 0.3333, 0.1667, 0.1845], ["N", 0.5, 0.5, 0.1845], ["N", 0.6667, 0.8333, 0.1845], ["N", 0.5, 0.0, 0.1845], ["N", 0.6667, 0.3333, 0.1845], ["N", 0.8333, 0.6667, 0.1845], ["N", 0.8333, 0.1667, 0.1845], ["Ga", 0.0, 0.5, 0.2274], ["Ga", 0.1667, 0.8333, 0.2274], ["Ga", 0.0, 0.0, 0.2274], ["Ga", 0.1667, 0.3333, 0.2274], ["Ga", 0.3333, 0.6667, 0.2274], ["Ga", 0.3333, 0.1667, 0.2274], ["Ga", 0.5, 0.5, 0.2274], ["Ga", 0.6667, 0.8333, 0.2274], ["Ga", 0.5, 0.0, 0.2274], ["Ga", 0.6667, 0.3333, 0.2274], ["Ga", 0.8333, 0.6667, 0.2274], ["Ga", 0.8333, 0.1667, 0.2274], ["N", 0.1667, 0.6667, 0.2414], ["N", 0.3333, 1.0, 0.2414], ["N", 0.1667, 0.1667, 0.2414], ["N", 0.3333, 0.5, 0.2414], ["N", 0.5, 0.8333, 0.2414], ["N", 0.5, 0.3333, 0.2414], ["N", 0.6667, 0.6667, 0.2414], ["N", 0.8333, 1.0, 0.2414], ["N", 0.6667, 0.1667, 0.2414], ["N", 0.8333, 0.5, 0.2414], ["N", 0.0, 0.8333, 0.2414], ["N", 1.0, 0.3333, 0.2414], ["H", 0.3333, 1.0, 0.2637], ["H", 0.1667, 0.1667, 0.2637], ["H", 0.3333, 0.5, 0.2637], ["H", 0.5, 0.8333, 0.2637], ["H", 0.6667, 0.6667, 0.2637], ["H", 0.6667, 0.1667, 0.2637], ["H", 0.8333, 0.5, 0.2637], ["H", 0.0, 0.8333, 0.2637], ["H", 1.0, 0.3333, 0.2637], ["O", 0.6011, 0.692, 0.8539], ["Lu", 0.8123, 0.7771, 0.8721], ["Lu", 0.3077, 0.3381, 0.9323], ["O", 0.3115, 0.9971, 0.7568], ["Lu", 0.5625, 0.6846, 0.924], ["O", 0.9917, 0.4874, 0.9632], ["O", 0.8572, 0.4541, 0.8185], ["Lu", 0.9474, 0.6767, 0.8115], ["O", 0.4636, 0.7301, 0.698], ["O", 0.3176, 0.741, 0.7541], ["O", 0.9624, 0.6805, 0.8635], ["O", 0.1357, 0.608, 0.706], ["Lu", 0.1691, 0.122, 0.8766], ["Lu", 0.5214, 0.1275, 0.7446], ["Lu", 0.6085, 0.674, 0.8071], ["N", 0.3898, 0.84, 0.6477], ["O", 0.626, 0.6383, 0.7271], ["Lu", 0.207, 0.1191, 0.7455], ["O", 0.2118, 0.458, 0.8273], ["N", 0.2594, 0.3303, 0.7232], ["O", 0.5124, 0.0566, 0.9627], ["O", 0.0974, 0.4818, 0.7761], ["Lu", 0.8434, 0.0741, 0.7383], ["Lu", 0.8523, 0.9876, 0.9332], ["O", 0.8374, 0.6323, 0.9601], ["Lu", 0.4679, 0.4387, 0.7446], ["O", 0.3164, 0.7061, 0.8709], ["Lu", 0.277, 0.2984, 0.8119], ["N", 0.3765, 0.1732, 0.6556], ["O", 0.6339, 0.3548, 0.8571], ["O", 0.7658, 0.9199, 0.7029], ["Lu", 0.467, 0.1483, 0.8697], ["O", 0.7943, 0.4017, 0.6739], ["O", 0.8457, 0.1578, 0.91], ["O", 0.5007, 0.0388, 0.9033], ["Lu", 0.5757, 0.2979, 0.6802], ["O", 0.4118, 0.968, 0.844], ["O", 0.7499, 0.3544, 0.9183], ["O", 0.9836, 0.9956, 0.7383], ["Lu", 0.8991, 0.1345, 0.8684], ["Lu", 0.1932, 0.4845, 0.8751], ["O", 0.0532, 0.5251, 0.9044], ["N", 0.1925, 0.82, 0.957], ["O", 0.8613, 0.8094, 0.8253], ["O", 0.6233, 0.0013, 0.7478], ["O", 0.9595, 0.3472, 0.8587], ["Lu", 0.0211, 0.6527, 0.937], ["Lu", 0.9524, 0.6218, 0.6763], ["O", 0.5199, 0.0785, 0.6949], ["Lu", 0.611, 0.9498, 0.677], ["O", 0.1314, 0.281, 0.9], ["Lu", 0.6496, 0.0198, 0.7972], ["Lu", 0.3123, 0.9749, 0.6731], ["Lu", 0.2688, 0.2827, 0.6756], ["O", 0.0608, 0.1601, 0.838], ["O", 0.6726, 0.8327, 0.9589], ["Lu", 0.9426, 0.0059, 0.8032], ["Lu", 0.1593, 0.7916, 0.7383], ["O", 0.434, 0.5847, 0.7735], ["Lu", 0.6268, 0.3703, 0.8077], ["Lu", 0.277, 0.6298, 0.6717], ["N", 0.4791, 0.4698, 0.6613], ["Lu", 0.6698, 0.4712, 0.9382], ["O", 0.9409, 0.7296, 0.7132], ["Lu", 0.0024, 0.3419, 0.934], ["Lu", 0.523, 0.7688, 0.7433], ["O", 0.9523, 0.9808, 0.8895], ["Lu", 0.6282, 0.6698, 0.6805], ["Lu", 0.9809, 0.3529, 0.8109], ["O", 0.6708, 0.8665, 0.8987], ["O", 0.1136, 0.8182, 0.655], ["Lu", 0.329, 0.027, 0.8043], ["O", 0.179, 0.774, 0.8159], ["O", 0.1648, 0.3822, 0.6569], ["O", 0.0151, 0.0116, 0.9588], ["O", 0.3158, 0.1609, 0.8396], ["O", 0.6438, 0.8177, 0.6495], ["O", 0.1693, 0.3607, 0.9608], ["Lu", 0.2882, 0.6539, 0.7973], ["O", 0.1885, 0.9828, 0.7076], ["O", 0.2282, 0.9735, 0.891], ["Lu", 0.853, 0.4547, 0.8721], ["O", 0.0546, 0.5331, 0.6509], ["O", 0.7832, 0.1356, 0.6539], ["O", 0.7376, 0.8583, 0.7745], ["O", 0.548, 0.3152, 0.7242], ["Lu", 0.9729, 0.9216, 0.6907], ["Lu", 0.8257, 0.7426, 0.7504], ["N", 0.6884, 0.5991, 0.9033], ["O", 0.0518, 0.0723, 0.6569], ["O", 0.502, 0.5008, 0.9575], ["O", 0.8374, 0.163, 0.9621], ["O", 0.5022, 0.8054, 0.8113], ["O", 0.3902, 0.2685, 0.8959], ["O", 0.8212, 0.6971, 0.6574], ["O", 0.4899, 0.4518, 0.8245], ["O", 0.0133, 0.767, 0.7701], ["O", 0.734, 0.0222, 0.8399], ["Lu", 0.5341, 0.8529, 0.8601], ["O", 0.3849, 0.5204, 0.9009], ["Lu", 0.9375, 0.3218, 0.6727], ["Lu", 0.519, 0.4731, 0.871], ["Lu", 0.3297, 0.0092, 0.9348], ["O", 0.1495, 0.0832, 0.7908], ["O", 0.3986, 0.2806, 0.7769], ["O", 0.8818, 0.1554, 0.7857], ["Lu", 0.2062, 0.8077, 0.8623], ["Lu", 0.6699, 0.1436, 0.9309], ["N", 0.5615, 0.1554, 0.7933], ["Lu", 0.142, 0.4461, 0.7343], ["O", 0.3424, 0.1883, 0.9577], ["O", 0.7214, 0.5772, 0.7848], ["O", 0.9496, 0.2774, 0.7173]]}, "structure_after_r2scan": {"lattice_angstrom": [[9.567, 5.524, 0.0], [-9.567, 5.524, 0.0], [0.0, 0.0, 45.688]], "sites_fractional": [["Ga", 0.0082, 0.5046, 0.6118], ["Ga", 0.1557, 0.831, 0.615], ["Ga", 0.0084, 0.016, 0.615], ["Ga", 0.1672, 0.3424, 0.6161], ["Ga", 0.3431, 0.6951, 0.612], ["Ga", 0.3406, 0.1676, 0.6148], ["Ga", 0.4941, 0.4939, 0.6195], ["Ga", 0.6662, 0.8298, 0.6108], ["Ga", 0.4788, 0.979, 0.615], ["Ga", 0.6659, 0.3347, 0.6076], ["Ga", 0.829, 0.6756, 0.6159], ["Ga", 0.8189, 0.1537, 0.6143], ["N", 0.1665, 0.6738, 0.5981], ["N", 0.3239, 0.9944, 0.5995], ["N", 0.1773, 0.1808, 0.6005], ["N", 0.3338, 0.5127, 0.6027], ["N", 0.5102, 0.8417, 0.5957], ["N", 0.5009, 0.3373, 0.5991], ["N", 0.6601, 0.6577, 0.6001], ["N", 0.8355, 0.0003, 0.5995], ["N", 0.6539, 0.1594, 0.6012], ["N", 0.8364, 0.506, 0.6017], ["N", 0.9945, 0.8397, 0.6006], ["N", 0.9918, 0.3268, 0.6012], ["Ga", 0.1676, 0.6689, 0.5564], ["Ga", 0.3319, 0.999, 0.5574], ["Ga", 0.1684, 0.1688, 0.558], ["Ga", 0.3343, 0.502, 0.5589], ["Ga", 0.5012, 0.8344, 0.5551], ["Ga", 0.498, 0.3342, 0.5569], ["Ga", 0.6651, 0.6639, 0.5578], ["Ga", 0.8343, 0.9998, 0.5572], ["Ga", 0.6643, 0.1634, 0.5573], ["Ga", 0.8351, 0.5031, 0.5572], ["Ga", 0.9995, 0.8346, 0.558], ["Ga", 0.9995, 0.3315, 0.5579], ["N", 0.0, 0.5, 0.5433], ["N", 0.1667, 0.8333, 0.5433], ["N", 0.0, 0.0, 0.5433], ["N", 0.1667, 0.3333, 0.5433], ["N", 0.3333, 0.6667, 0.5433], ["N", 0.3333, 0.1667, 0.5433], ["N", 0.5, 0.5, 0.5433], ["N", 0.6667, 0.8333, 0.5433], ["N", 0.5, 0.0, 0.5433], ["N", 0.6667, 0.3333, 0.5433], ["N", 0.8333, 0.6667, 0.5433], ["N", 0.8333, 0.1667, 0.5433], ["Ga", 0.0, 0.5, 0.5004], ["Ga", 0.1667, 0.8333, 0.5004], ["Ga", 0.0, 0.0, 0.5004], ["Ga", 0.1667, 0.3333, 0.5004], ["Ga", 0.3333, 0.6667, 0.5004], ["Ga", 0.3333, 0.1667, 0.5004], ["Ga", 0.5, 0.5, 0.5004], ["Ga", 0.6667, 0.8333, 0.5004], ["Ga", 0.5, 0.0, 0.5004], ["Ga", 0.6667, 0.3333, 0.5004], ["Ga", 0.8333, 0.6667, 0.5004], ["Ga", 0.8333, 0.1667, 0.5004], ["N", 0.1667, 0.6667, 0.4864], ["N", 0.3333, 1.0, 0.4864], ["N", 0.1667, 0.1667, 0.4864], ["N", 0.3333, 0.5, 0.4864], ["N", 0.5, 0.8333, 0.4864], ["N", 0.5, 0.3333, 0.4864], ["N", 0.6667, 0.6667, 0.4864], ["N", 0.8333, 1.0, 0.4864], ["N", 0.6667, 0.1667, 0.4864], ["N", 0.8333, 0.5, 0.4864], ["N", 0.0, 0.8333, 0.4864], ["N", 1.0, 0.3333, 0.4864], ["Ga", 0.1667, 0.6667, 0.4436], ["Ga", 0.3333, 1.0, 0.4436], ["Ga", 0.1667, 0.1667, 0.4436], ["Ga", 0.3333, 0.5, 0.4436], ["Ga", 0.5, 0.8333, 0.4436], ["Ga", 0.5, 0.3333, 0.4436], ["Ga", 0.6667, 0.6667, 0.4436], ["Ga", 0.8333, 1.0, 0.4436], ["Ga", 0.6667, 0.1667, 0.4436], ["Ga", 0.8333, 0.5, 0.4436], ["Ga", 0.0, 0.8333, 0.4436], ["Ga", 1.0, 0.3333, 0.4436], ["N", 0.0, 0.5, 0.4296], ["N", 0.1667, 0.8333, 0.4296], ["N", 0.0, 0.0, 0.4296], ["N", 0.1667, 0.3333, 0.4296], ["N", 0.3333, 0.6667, 0.4296], ["N", 0.3333, 0.1667, 0.4296], ["N", 0.5, 0.5, 0.4296], ["N", 0.6667, 0.8333, 0.4296], ["N", 0.5, 0.0, 0.4296], ["N", 0.6667, 0.3333, 0.4296], ["N", 0.8333, 0.6667, 0.4296], ["N", 0.8333, 0.1667, 0.4296], ["Ga", 0.0, 0.5, 0.3867], ["Ga", 0.1667, 0.8333, 0.3867], ["Ga", 0.0, 0.0, 0.3867], ["Ga", 0.1667, 0.3333, 0.3867], ["Ga", 0.3333, 0.6667, 0.3867], ["Ga", 0.3333, 0.1667, 0.3867], ["Ga", 0.5, 0.5, 0.3867], ["Ga", 0.6667, 0.8333, 0.3867], ["Ga", 0.5, 0.0, 0.3867], ["Ga", 0.6667, 0.3333, 0.3867], ["Ga", 0.8333, 0.6667, 0.3867], ["Ga", 0.8333, 0.1667, 0.3867], ["N", 0.1667, 0.6667, 0.3727], ["N", 0.3333, 1.0, 0.3727], ["N", 0.1667, 0.1667, 0.3727], ["N", 0.3333, 0.5, 0.3727], ["N", 0.5, 0.8333, 0.3727], ["N", 0.5, 0.3333, 0.3727], ["N", 0.6667, 0.6667, 0.3727], ["N", 0.8333, 1.0, 0.3727], ["N", 0.6667, 0.1667, 0.3727], ["N", 0.8333, 0.5, 0.3727], ["N", 0.0, 0.8333, 0.3727], ["N", 1.0, 0.3333, 0.3727], ["H", 0.3333, 1.0, 0.3504], ["H", 0.1667, 0.1667, 0.3504], ["H", 0.3333, 0.5, 0.3504], ["H", 0.5, 0.8333, 0.3504], ["H", 0.6667, 0.6667, 0.3504], ["H", 0.6667, 0.1667, 0.3504], ["H", 0.8333, 0.5, 0.3504], ["H", 0.0, 0.8333, 0.3504], ["H", 1.0, 0.3333, 0.3504], ["Ga", 0.9998, 0.4928, 0.0016], ["Ga", 0.1709, 0.8292, 0.9968], ["Ga", 0.0041, 0.9977, 0.998], ["Ga", 0.1657, 0.3311, 0.9999], ["Ga", 0.3313, 0.6678, 0.0055], ["Ga", 0.3303, 0.1618, 0.9983], ["Ga", 0.5027, 0.4998, 0.9983], ["Ga", 0.67, 0.8311, 0.9983], ["Ga", 0.4991, 0.0036, 0.0004], ["Ga", 0.6672, 0.3285, 0.0087], ["Ga", 0.8401, 0.667, 0.999], ["Ga", 0.8364, 0.1612, 0.0014], ["N", 0.1639, 0.6615, 0.0155], ["N", 0.3314, 0.9985, 0.0144], ["N", 0.1685, 0.1669, 0.0138], ["N", 0.3373, 0.5013, 0.0133], ["N", 0.5021, 0.8347, 0.0129], ["N", 0.4991, 0.3313, 0.0135], ["N", 0.6695, 0.6635, 0.0129], ["N", 0.8343, 0.9936, 0.0143], ["N", 0.6703, 0.1638, 0.0159], ["N", 0.8343, 0.4977, 0.0151], ["N", 0.0048, 0.8308, 0.0133], ["N", 0.001, 0.3287, 0.0154], ["Ga", 0.1655, 0.6672, 0.0576], ["Ga", 0.3318, 0.9995, 0.0563], ["Ga", 0.1661, 0.1658, 0.0561], ["Ga", 0.3335, 0.4989, 0.0569], ["Ga", 0.502, 0.8349, 0.0568], ["Ga", 0.4972, 0.3326, 0.0571], ["Ga", 0.6677, 0.6666, 0.0559], ["Ga", 0.8342, 0.9986, 0.0564], ["Ga", 0.6675, 0.1646, 0.0582], ["Ga", 0.8352, 0.5021, 0.0578], ["Ga", 0.0014, 0.8338, 0.0557], ["Ga", 0.0003, 0.3325, 0.0572], ["N", 0.0, 0.5, 0.0709], ["N", 0.1667, 0.8333, 0.0709], ["N", 0.0, 0.0, 0.0709], ["N", 0.1667, 0.3333, 0.0709], ["N", 0.3333, 0.6667, 0.0709], ["N", 0.3333, 0.1667, 0.0709], ["N", 0.5, 0.5, 0.0709], ["N", 0.6667, 0.8333, 0.0709], ["N", 0.5, 0.0, 0.0709], ["N", 0.6667, 0.3333, 0.0709], ["N", 0.8333, 0.6667, 0.0709], ["N", 0.8333, 0.1667, 0.0709], ["Ga", 0.0, 0.5, 0.1137], ["Ga", 0.1667, 0.8333, 0.1137], ["Ga", 0.0, 0.0, 0.1137], ["Ga", 0.1667, 0.3333, 0.1137], ["Ga", 0.3333, 0.6667, 0.1137], ["Ga", 0.3333, 0.1667, 0.1137], ["Ga", 0.5, 0.5, 0.1137], ["Ga", 0.6667, 0.8333, 0.1137], ["Ga", 0.5, 0.0, 0.1137], ["Ga", 0.6667, 0.3333, 0.1137], ["Ga", 0.8333, 0.6667, 0.1137], ["Ga", 0.8333, 0.1667, 0.1137], ["N", 0.1667, 0.6667, 0.1277], ["N", 0.3333, 1.0, 0.1277], ["N", 0.1667, 0.1667, 0.1277], ["N", 0.3333, 0.5, 0.1277], ["N", 0.5, 0.8333, 0.1277], ["N", 0.5, 0.3333, 0.1277], ["N", 0.6667, 0.6667, 0.1277], ["N", 0.8333, 1.0, 0.1277], ["N", 0.6667, 0.1667, 0.1277], ["N", 0.8333, 0.5, 0.1277], ["N", 0.0, 0.8333, 0.1277], ["N", 1.0, 0.3333, 0.1277], ["Ga", 0.1667, 0.6667, 0.1705], ["Ga", 0.3333, 1.0, 0.1705], ["Ga", 0.1667, 0.1667, 0.1705], ["Ga", 0.3333, 0.5, 0.1705], ["Ga", 0.5, 0.8333, 0.1705], ["Ga", 0.5, 0.3333, 0.1705], ["Ga", 0.6667, 0.6667, 0.1705], ["Ga", 0.8333, 1.0, 0.1705], ["Ga", 0.6667, 0.1667, 0.1705], ["Ga", 0.8333, 0.5, 0.1705], ["Ga", 0.0, 0.8333, 0.1705], ["Ga", 1.0, 0.3333, 0.1705], ["N", 0.0, 0.5, 0.1845], ["N", 0.1667, 0.8333, 0.1845], ["N", 0.0, 0.0, 0.1845], ["N", 0.1667, 0.3333, 0.1845], ["N", 0.3333, 0.6667, 0.1845], ["N", 0.3333, 0.1667, 0.1845], ["N", 0.5, 0.5, 0.1845], ["N", 0.6667, 0.8333, 0.1845], ["N", 0.5, 0.0, 0.1845], ["N", 0.6667, 0.3333, 0.1845], ["N", 0.8333, 0.6667, 0.1845], ["N", 0.8333, 0.1667, 0.1845], ["Ga", 0.0, 0.5, 0.2274], ["Ga", 0.1667, 0.8333, 0.2274], ["Ga", 0.0, 0.0, 0.2274], ["Ga", 0.1667, 0.3333, 0.2274], ["Ga", 0.3333, 0.6667, 0.2274], ["Ga", 0.3333, 0.1667, 0.2274], ["Ga", 0.5, 0.5, 0.2274], ["Ga", 0.6667, 0.8333, 0.2274], ["Ga", 0.5, 0.0, 0.2274], ["Ga", 0.6667, 0.3333, 0.2274], ["Ga", 0.8333, 0.6667, 0.2274], ["Ga", 0.8333, 0.1667, 0.2274], ["N", 0.1667, 0.6667, 0.2414], ["N", 0.3333, 1.0, 0.2414], ["N", 0.1667, 0.1667, 0.2414], ["N", 0.3333, 0.5, 0.2414], ["N", 0.5, 0.8333, 0.2414], ["N", 0.5, 0.3333, 0.2414], ["N", 0.6667, 0.6667, 0.2414], ["N", 0.8333, 1.0, 0.2414], ["N", 0.6667, 0.1667, 0.2414], ["N", 0.8333, 0.5, 0.2414], ["N", 0.0, 0.8333, 0.2414], ["N", 1.0, 0.3333, 0.2414], ["H", 0.3333, 1.0, 0.2637], ["H", 0.1667, 0.1667, 0.2637], ["H", 0.3333, 0.5, 0.2637], ["H", 0.5, 0.8333, 0.2637], ["H", 0.6667, 0.6667, 0.2637], ["H", 0.6667, 0.1667, 0.2637], ["H", 0.8333, 0.5, 0.2637], ["H", 0.0, 0.8333, 0.2637], ["H", 1.0, 0.3333, 0.2637], ["O", 0.5994, 0.6669, 0.8536], ["Lu", 0.8114, 0.7527, 0.8712], ["Lu", 0.3057, 0.3199, 0.9316], ["O", 0.2978, 0.9658, 0.7505], ["Lu", 0.5573, 0.6666, 0.9231], ["O", 0.9925, 0.4786, 0.9622], ["O", 0.849, 0.4223, 0.8187], ["Lu", 0.9357, 0.6437, 0.8114], ["O", 0.4685, 0.7191, 0.6983], ["O", 0.3076, 0.6998, 0.755], ["O", 0.9522, 0.6531, 0.8631], ["O", 0.1315, 0.5856, 0.7058], ["Lu", 0.1622, 0.0943, 0.8766], ["Lu", 0.5157, 0.104, 0.7437], ["Lu", 0.6066, 0.6472, 0.807], ["N", 0.3841, 0.8279, 0.6481], ["O", 0.6276, 0.6199, 0.7262], ["Lu", 0.2024, 0.1034, 0.7453], ["O", 0.2055, 0.4238, 0.8267], ["N", 0.2624, 0.3207, 0.7244], ["O", 0.5151, 0.0607, 0.963], ["O", 0.089, 0.4559, 0.777], ["Lu", 0.8437, 0.0577, 0.7382], ["Lu", 0.8452, 0.9685, 0.9321], ["O", 0.8498, 0.6335, 0.9596], ["Lu", 0.47, 0.4193, 0.7456], ["O", 0.308, 0.6729, 0.8661], ["Lu", 0.2745, 0.2688, 0.8123], ["N", 0.3842, 0.1599, 0.6539], ["O", 0.6303, 0.3287, 0.8573], ["O", 0.7824, 0.9115, 0.7016], ["Lu", 0.4634, 0.1224, 0.869], ["O", 0.7996, 0.3952, 0.6747], ["O", 0.8428, 0.1406, 0.9094], ["O", 0.4959, 0.0182, 0.904], ["Lu", 0.5805, 0.2863, 0.6802], ["O", 0.3991, 0.938, 0.8442], ["O", 0.7543, 0.3452, 0.918], ["O", 0.976, 0.9748, 0.7476], ["Lu", 0.888, 0.1053, 0.8673], ["Lu", 0.1883, 0.4553, 0.8742], ["O", 0.0582, 0.5116, 0.9034], ["N", 0.2017, 0.8057, 0.9578], ["O", 0.8564, 0.7847, 0.8239], ["O", 0.6197, 0.978, 0.745], ["O", 0.9588, 0.323, 0.8589], ["Lu", 0.0296, 0.6462, 0.9357], ["Lu", 0.9582, 0.6137, 0.6765], ["O", 0.5216, 0.0674, 0.6941], ["Lu", 0.6135, 0.9383, 0.6788], ["O", 0.1285, 0.2573, 0.9004], ["Lu", 0.645, 0.9939, 0.7969], ["Lu", 0.3103, 0.9688, 0.6752], ["Lu", 0.2596, 0.2536, 0.6773], ["O", 0.0507, 0.1283, 0.837], ["O", 0.6642, 0.8187, 0.9585], ["Lu", 0.9457, 0.9776, 0.7995], ["Lu", 0.1506, 0.7485, 0.7412], ["O", 0.4306, 0.5571, 0.7746], ["Lu", 0.6201, 0.3403, 0.8072], ["Lu", 0.2801, 0.6138, 0.6724], ["N", 0.4782, 0.4554, 0.6606], ["Lu", 0.6797, 0.4661, 0.9391], ["O", 0.9687, 0.7379, 0.7127], ["Lu", 0.0008, 0.3269, 0.9333], ["Lu", 0.5191, 0.7429, 0.7446], ["O", 0.9447, 0.9559, 0.8895], ["Lu", 0.6239, 0.6531, 0.6799], ["Lu", 0.9739, 0.3215, 0.8109], ["O", 0.6657, 0.8467, 0.8978], ["O", 0.1107, 0.8191, 0.6552], ["Lu", 0.3199, 0.9952, 0.8037], ["O", 0.1705, 0.7444, 0.815], ["O", 0.166, 0.369, 0.6577], ["O", 0.0054, 0.994, 0.9589], ["O", 0.3098, 0.13, 0.84], ["O", 0.6426, 0.8083, 0.6496], ["O", 0.1695, 0.3496, 0.9603], ["Lu", 0.2831, 0.6218, 0.7997], ["O", 0.1856, 0.0371, 0.7001], ["O", 0.2134, 0.9389, 0.8919], ["Lu", 0.8499, 0.429, 0.8719], ["O", 0.0599, 0.5274, 0.6506], ["O", 0.7818, 0.1289, 0.6543], ["O", 0.7228, 0.8269, 0.7738], ["O", 0.549, 0.297, 0.7241], ["Lu", 0.9708, 0.9079, 0.6846], ["Lu", 0.8267, 0.7271, 0.7492], ["N", 0.686, 0.5818, 0.9036], ["O", 0.0417, 0.0693, 0.6537], ["O", 0.5031, 0.4865, 0.9574], ["O", 0.8352, 0.1536, 0.9618], ["O", 0.4982, 0.7802, 0.8109], ["O", 0.3823, 0.2383, 0.8962], ["O", 0.8247, 0.6903, 0.6574], ["O", 0.4857, 0.4223, 0.8249], ["O", 0.9991, 0.7258, 0.77], ["O", 0.7128, 0.0107, 0.8411], ["Lu", 0.5277, 0.8267, 0.8591], ["O", 0.3831, 0.4984, 0.9002], ["Lu", 0.9425, 0.3122, 0.6735], ["Lu", 0.5174, 0.4475, 0.8712], ["Lu", 0.3281, 0.9974, 0.9345], ["O", 0.1563, 0.0507, 0.7918], ["O", 0.3947, 0.253, 0.7763], ["O", 0.874, 0.1268, 0.7859], ["Lu", 0.1979, 0.7775, 0.8618], ["Lu", 0.6691, 0.1339, 0.9303], ["N", 0.5499, 0.123, 0.7921], ["Lu", 0.1455, 0.4303, 0.7356], ["O", 0.3308, 0.1699, 0.9583], ["O", 0.7143, 0.5481, 0.7841], ["O", 0.953, 0.2608, 0.7174]]}, "definitions": "The barrier for holes is the channel's valence edge less the insulator's, and that for electrons is the insulator's conduction edge less the channel's. By our own rule, the glass's valence edge passes over one filled level for every 20 anions, which in oxides usually puts it 0.2 to 0.7 eV under the highest, and with nitrogen can put it further. Its conduction edge passes over up to as many empty levels that are spread over fewer than ten atoms.", "run_times": ["r²SCAN and HSE06 on the channel's crystal (4 atoms): 11 s on 16 vCPUs (Intel Xeon).", "melt, quench and vibrations of the glass with PET-MAD, 6 runs (102 atoms): 1,807 to 3,813 s each on 4 vCPUs (AMD EPYC).", "r²SCAN relaxation of the glass in the DFT code, 6 runs (102 atoms): 217 to 695 s each on 16 vCPUs (AMD EPYC).", "levels of the glass in the DFT code, once with HSE06 and twice with dielectric-dependent PBE0, 6 runs (102 atoms): 584 to 1,230 s each on 16 vCPUs (AMD EPYC, Intel Xeon).", "melt and quench of the insulator on the channel with PET-MAD, 10 runs (281 atoms): 1,352 to 1,628 s each on 16 vCPUs (AMD EPYC).", "r²SCAN relaxation of the stack in the DFT code, 10 runs (371 atoms): 505 to 1,163 s each on 16 vCPUs (AMD EPYC, Intel Xeon)."]}